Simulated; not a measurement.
{"layers_of": "C6H6", "formula": "C6H6", "series": "Only the coverage changes.", "abbreviations": {"C6H6": "benzene, C6H6"}, "face": "C54-TiSi₂(131)", "about": "Part of a network of reactions for the thermal atomic layer deposition of TiSi2 on itself. The slab was cut from the crystal at rev-vdW-DF2's lattice (a = 4.805, b = 8.267, c = 8.541 Å), and is 7.5 Å thick, with its lowest 50% of atoms held and Si and Ti outermost. In rev-vdW-DF2 its surface energy is 10% above that of the lowest face that was tried, (111), at chemical potentials midway between those of the film's equilibria with its two neighbouring solids. In rev-vdW-DF2's tests of this slab with Cl, CO and an adatom, a finer k-mesh than the energies' moved an energy of adsorption by up to 0.01 eV (0.8%), a wider cell (where the site was the same) by 0.008 eV (0.5%), and more held layers by 0.01 eV (0.7%), where the percentages are of those energies' mean size. By rev-vdW-DF2's static energies this ending would take up more Si even at the film's Si-poor limit, so a lone fragment here binds to a face that would probably be partly covered. The film is taken to be this form of the crystal, though it may grow in another, or be amorphous.", "method": "Plane-wave PAW DFT in our DFT code. rev-vdW-DF2 made the structures and vibrations, from starts that learned potentials proposed, and r²SCAN+rVV10, optB88-vdW and RPBE are single points on those structures. optB88-vdW is close kin to rev-vdW-DF2, so their agreement shows little. RPBE has no dispersion, so it binds large fragments too weakly, to the slab and to each other. A star marks what is adsorbed. Energies are electronic, with no zero-point energy unless they say so. PET-MAD ran with D3 dispersion. The slab is Ti24Si48, with its lowest 36 atoms held, in a cell of 1.11 nm² by 27.5 Å, with a dipole correction. Its k-mesh is 2×2 shifted for structures and 3×3 shifted for energies, which are extrapolated from a Gaussian smearing of 0.2 eV. Each energy had a search for lower electronic states. rev-vdW-DF2's also tested for a magnet, and the other methods have spin only where it found one. Each layer is the lowest that was found with every copy whole and touching the slab, and with no atom of the slab over about 1.8 Å from its site. It has to repeat with the cell, so an order that doesn't fit is missed. Copies may not come within bonding distance, of about 1.25 single bonds, except by metal, Si or B atoms, or as bare P. Nothing here tests a layer against breaking up, or against a compound of the film. The cell holds only a few copies, and some counts can't pack evenly in it. So where the binding jumps, and by how much, depends on the cell as well as on the ligand. ", "known_errors": ["Against 9 binding energies of H, O and small molecules on Ru, Rh and Ir, derived from measurements, the mean absolute error was 0.33 eV (29% of the mean size) in rev-vdW-DF2, 0.49 (43%) in r²SCAN+rVV10, 0.33 (29%) in optB88-vdW and 0.29 (25%) in RPBE. In rev-vdW-DF2, all of them were too strong. RPBE's error is mostly that of NH₃ and two alkanes, which it binds too weakly or not at all. In rev-vdW-DF2, 7 differences between them of over 0.2 eV (0.61 on average) were 25% off, and 100% had the right sign. So rev-vdW-DF2 missed our pass mark (0.2 eV and 25%, with differences under 50% off and 85% right in sign). Trends between faces are barely tested. No measured case had a halogen, a precursor or a large ligand, or was on Mo or a compound.", "Against the 7 densest layers seen in vacuum on Ru and Rh, the mean absolute error was 0.10 of a layer (17% of the mean size) in rev-vdW-DF2, 0.14 (23%) in r²SCAN+rVV10, 0.10 (17%) in optB88-vdW and 0.08 (14%) in RPBE. Ours end where one more molecule binds by under 30 kT, partly at assumed temperatures, and Cl's and Br's were 56% and 31% too dense in rev-vdW-DF2, though slow sticking may limit the measured ones. Against 2 measured falls of binding with coverage on Ru, the mean absolute error was 0.18 eV (41% of the mean size) in rev-vdW-DF2, 0.15 (34%) in r²SCAN+rVV10, 0.18 (40%) in optB88-vdW and 0.07 (16%) in RPBE. So rev-vdW-DF2 met our pass mark (20% in the layers, and 0.2 eV and 50% in the falls). No measured case was of a large ligand, or on Mo or a compound.", "For 42 random fragments and faces, a search twice as long from another seed differed by 0.010 eV a copy on average over 216 counts (4% of their mean change with coverage), and 0.24 at worst, where no atom of the slab had moved by over 0.8 Å. Where one had, it was 0.037 eV a copy on average over 69 counts (11% of their mean change with coverage), and 0.23 at worst.", "In 54 random cases with no spin in the narrower cells, VASP's r²SCAN+rVV10 gave the changes in a copy's mean energy with coverage within 0.011 eV of this program's on average (2.4% of their mean size), and 0.05 eV at worst."], "search": "At each count the learned potential PET-MAD began 64 to 96 relaxations, of ordered and random arrangements and of changes to the lowest. Another learned potential also ranked the lowest, with short anneals. DFT relaxed up to 4 of each count, and a lower one may exist.", "reaction": "C6H6(g) → C6H6*", "how_to_read": "A further copy's energy is the mean for those added since the row before. Structures have z from the clean slab's highest atom, and leave out H. Distances between copies leave out H.", "clean_face_in_rev-vdW-DF2": {"sides_Å": [[11.3, 0.0], [-0.33, 9.78]], "repeats_of_its_smallest_cell": 3, "work_function_eV": 4.38, "highest_atoms_Å": "Si 7.23 2.15 -2.34; Si 3.25 8.67 -2.34; Si 10.89 5.41 -2.34; Ti 9.73 1.04 -2.31; Ti 5.75 7.56 -2.31; Ti 2.09 4.30 -2.31; Si 4.61 3.26 -2.24; Si 0.95 0.00 -2.24; Si 8.27 6.52 -2.24; Si 8.34 4.55 -0.61; Si 4.68 1.29 -0.61; Si 0.70 7.81 -0.61; Ti 10.79 3.55 -0.62; Ti 7.13 0.28 -0.62; Ti 3.15 6.81 -0.62; Si 1.98 2.47 -0.55; Si 9.29 8.99 -0.55; Si 5.63 5.73 -0.55; Si 11.26 1.05 -0.03; Si 7.28 7.57 -0.03; Si 3.62 4.31 -0.03; Ti 6.21 3.27 -0.07; Ti 2.55 0.00 -0.07; Ti 9.87 6.53 -0.07; Si 8.75 2.11 0.00; Si 4.76 8.63 0.00; Si 1.10 5.37 0.00"}, "layers": [{"copies": 1, "per_nm²": 0.9, "each_further_copy_eV": {"rev-vdW-DF2": -1.46, "r²SCAN+rVV10": -1.47, "optB88-vdW": -1.42, "RPBE": -0.1, "range": "1.37 eV, 123% of their mean size (0.05 eV without RPBE)", "signs": "agree"}, "in_rev-vdW-DF2": {"copies_by_their_bonds": {"C to 1 Ti (×6)": 1}, "bonds_to_the_slab_Å": {"C–Ti": "2.42 to 2.48"}, "mean_bader_charge_e": -0.35, "work_function_eV": 3.85, "largest_move_of_a_slab_atom_Å": 0.4, "structure_Å": "C 6.41 1.93 2.34; C 5.08 2.39 2.32; C 4.82 3.78 2.33; C 5.89 4.71 2.28; C 7.22 4.23 2.32; C 7.47 2.85 2.39"}}, {"copies": 2, "per_nm²": 1.8, "each_further_copy_eV": {"rev-vdW-DF2": -0.81, "r²SCAN+rVV10": -0.86, "optB88-vdW": -0.91, "RPBE": 0.26, "range": "1.17 eV, 165% of their mean size (0.10 eV without RPBE)", "signs": "differ, but only by RPBE's"}, "mean_of_all_copies_eV": {"rev-vdW-DF2": -1.13, "r²SCAN+rVV10": -1.17, "optB88-vdW": -1.16, "RPBE": 0.08}, "in_rev-vdW-DF2": {"copies_by_their_bonds": {"C to 1 Ti (×6)": 1, "C to 1 Ti": 1}, "bonds_to_the_slab_Å": {"C–Ti": "2.42 to 2.56"}, "to_the_nearest_other_copy_Å": "3.80", "mean_bader_charge_e": -0.24, "work_function_eV": 3.58, "largest_move_of_a_slab_atom_Å": 0.41, "structure_Å": "C 1.94 11.28 2.26; C 0.89 10.34 2.35; C 1.17 8.96 2.36; C 2.50 8.51 2.37; C 3.55 9.45 2.38; C 3.28 10.82 2.29; C 7.05 6.10 3.34; C 7.64 7.37 3.24; C 8.97 7.49 2.85; C 9.72 6.34 2.55; C 9.13 5.08 2.64; C 7.80 4.96 3.04"}}, {"copies": 3, "per_nm²": 2.7, "each_further_copy_eV": {"rev-vdW-DF2": -0.69, "r²SCAN+rVV10": -0.76, "optB88-vdW": -0.8, "RPBE": 0.06, "range": "0.86 eV, 149% of their mean size (0.11 eV without RPBE)", "signs": "differ, but only by RPBE's"}, "mean_of_all_copies_eV": {"rev-vdW-DF2": -0.99, "r²SCAN+rVV10": -1.03, "optB88-vdW": -1.04, "RPBE": 0.07}, "in_rev-vdW-DF2": {"copies_by_their_bonds": {"C to 1 Ti": 2, "C to 1 Ti (×6)": 1}, "bonds_to_the_slab_Å": {"C–Ti": "2.42 to 2.66"}, "to_the_nearest_other_copy_Å": "3.42 to 3.46", "mean_bader_charge_e": -0.18, "work_function_eV": 3.15, "largest_move_of_a_slab_atom_Å": 0.39, "structure_Å": "C 2.47 1.47 4.23; C 1.73 1.02 3.13; C 2.01 -0.24 2.58; C 3.02 -1.04 3.13; C 3.76 -0.58 4.22; C 3.48 0.68 4.77; C 9.69 5.44 4.35; C 8.68 6.31 4.75; C 8.47 7.51 4.07; C 9.27 7.85 2.98; C 10.28 6.97 2.57; C 10.50 5.76 3.25; C 6.53 1.96 2.31; C 7.51 2.98 2.36; C 7.14 4.33 2.30; C 5.77 4.69 2.26; C 4.78 3.67 2.30; C 5.16 2.31 2.28"}}, {"copies": 4, "per_nm²": 3.6, "each_further_copy_eV": {"rev-vdW-DF2": 0.99, "r²SCAN+rVV10": 0.97, "optB88-vdW": 0.76, "RPBE": 2.07, "range": "1.31 eV, 109% of their mean size (0.23 eV without RPBE)", "signs": "agree"}, "mean_of_all_copies_eV": {"rev-vdW-DF2": -0.49, "r²SCAN+rVV10": -0.53, "optB88-vdW": -0.59, "RPBE": 0.57}, "in_rev-vdW-DF2": {"copies_by_their_bonds": {"no bond to the slab": 2, "C to 1 Si; C to 1 Si and 1 Ti; H to 1 Ti": 1, "C to 1 Ti": 1}, "bonds_to_the_slab_Å": {"C–Si": "1.96 to 2.07", "C–Ti": "2.50 to 2.54", "H–Ti": "1.97"}, "to_the_nearest_other_copy_Å": "3.34 to 3.59", "mean_bader_charge_e": -0.35, "work_function_eV": 3.26, "largest_move_of_a_slab_atom_Å": 0.24, "structure_Å": "C 13.49 -0.76 5.07; C 12.15 -0.38 5.21; C 11.58 0.48 4.27; C 12.33 0.96 3.20; C 13.67 0.56 3.06; C 14.25 -0.30 4.00; C 4.85 3.77 4.60; C 4.73 3.25 3.31; C 5.84 2.67 2.69; C 7.08 2.62 3.34; C 7.20 3.17 4.62; C 6.09 3.73 5.25; C 7.37 7.78 3.71; C 7.74 8.68 2.77; C 6.88 8.89 1.58; C 5.40 8.66 1.84; C 5.19 7.43 2.66; C 6.14 7.04 3.55; C -0.75 4.29 3.23; C 0.58 4.53 3.55; C 1.15 5.79 3.33; C 0.37 6.82 2.80; C -0.97 6.59 2.49; C -1.55 5.32 2.71"}}], "denser_layers": "With 5 copies PET-MAD's relaxations left no such layer: two copies came within bonding distance (19 starts); a copy rose out of contact with the slab (13 starts). DFT didn't try that count. Beyond 3 in the cell further copies are unbound against C6H6(g) in every method, so those rows are forced packings. A real layer may saturate well before that.", "whether_the_methods_agree_on_further_copies": {"margin_eV": 0.05, "on_each_member's_sign": {"agree": 2, "disagree": 2}, "on_each_pair's_order": {"agree": 5, "disagree": 1}}, "run_times": ["a search for a fragment's layers with the learned potential PET-MAD (144 atoms): 3,562 s on 16 vCPUs (Intel Xeon).", "anneals by molecular dynamics, and relaxations with a learned potential, and not DFT, 4 runs (84 to 120 atoms): 84 to 149 s each on one shared H100.", "relaxations with a learned potential, and not DFT, 4 runs (84 to 120 atoms): 2 to 4 s each on one shared H100.", "rev-vdW-DF2 relaxation of a slab in our DFT code, 18 runs (72 to 120 atoms): 31 to 908 s each on 16 vCPUs (AMD EPYC, Intel Xeon).", "rev-vdW-DF2 single point on a slab in our DFT code, with a search for lower electronic states, 6 runs (72 to 120 atoms): 82 to 1,105 s each on 16 vCPUs (AMD EPYC, Intel Xeon).", "r²SCAN+rVV10 single point on a slab in our DFT code, with a search for lower electronic states, 5 runs (72 to 120 atoms): 120 to 293 s each on 16 vCPUs (AMD EPYC, Intel Xeon).", "optB88-vdW single point on a slab in our DFT code, with a search for lower electronic states, 5 runs (72 to 120 atoms): 39 to 110 s each on 16 vCPUs (AMD EPYC, Intel Xeon).", "RPBE single point on a slab in our DFT code, with a search for lower electronic states, 5 runs (72 to 120 atoms): 30 to 65 s each on 16 vCPUs (AMD EPYC, Intel Xeon)."]}